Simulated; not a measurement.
{"formula": "CeSn2I8", "space_group": "C2/m", "property": "Mössbauer parameters", "of": {"nucleus": "119Sn"}, "method": {"name": "r²SCAN+rVV10", "program": "dft", "known_error": "In our tests its isomer shifts missed 27 measured ones by 0.12 mm/s on average, and its splittings were typically a quarter off, and too large for tin(II)."}, "notes": ["The parameters are for atoms at rest. Velocities are for the γ ray of 23.87 keV. The splitting has the sign of eQVzz, for the excited level's tabulated quadrupole moment Q of −132 mb (Stone, IAEA, INDC(NDS)-0833, 2021).", "The isomer shift is against CaSnO₃ or SnO₂, from the density at the nucleus by a straight line that is fitted to the measured shifts of 27 sites. How well it ranks similar crystals hasn't been tested.", "Spin–orbit coupling is left out, which can move the gradients at and beside Ce, Sn and I. In our tests it moved some heavy elements' by next to nothing, and Bi's in Bi₂Se₃ by over half.", "The remaining notes are on the crystal's structure and ground state.", "r²SCAN leaves the 4f electron of trivalent Ce at the Fermi level, which can make an insulator a metal. A partly filled 4f shell has several states in r²SCAN, and a calculation can end in one that is up to 0.1 eV per atom above the lowest."], "caution": "The crystal's structure or ground state is in some doubt; see the notes after the results.", "values": {"sites": {"Sn": {"isomer_shift_mm_per_s": 3.68, "quadrupole_splitting_mm_per_s": 1.77, "Vzz_1e21_V_per_m2": -20.5, "asymmetry": 0.49, "Vzz_axis": "towards a neighbouring I"}}}, "structure": {"cell": {"a": 14.45, "b": 7.926, "c": 8.319, "beta": 90.01}, "sites": [["Ce", "2a", 0, 0, 0], ["Sn", "4i", 0.1317, 0, 0.4985], ["I", "4i", 0.1963, 0, 0.8779], ["I", "4i", 0.3116, 0, 0.3741], ["I", "8j", 0.0548, 0.2577, 0.2511]], "relaxed_in": "r²SCAN+rVV10", "starting_structure": "a calculated one from the Alexandria database"}, "ground_state": {"method": "r²SCAN+rVV10", "program": "dft", "energy_above_hull_meV_per_atom": 102, "magnetic_order": "none"}, "notes_on_the_results": {"notes": ["By Löwdin's projections, Sn's valence shell holds 1.91 s and 1.70 p electrons, of which the p orbital along the axis of Vzz holds 0.67 electrons, and the two across it 0.52 each on average. These counts move charge from anions to cations, so they compare only between sites with like neighbours, and to about 0.03 electron. In our tests an imbalance of under 0.2 electron followed the gradient poorly. In a few test crystals an s electron was worth about +3.6 mm/s of shift, and a p electron −0.4.", "The remaining notes are on the crystal's structure and ground state.", "At its size, the gap in r²SCAN+rVV10 is typically 20 to 40% too narrow, by our tests, and can be under half the real one.", "Its Ce comes out tetravalent, with no moment, which is doubtful in a compound without N, O, F or Cl: in our tests Ce was trivalent in all 30 such compounds that had a gap and a measured structure, though most of their formulas ask for that. So the real crystal, if it exists, may have moments on Ce, and then a narrower gap or none, whatever the method's usual error."]}, "run_times": {"this_property": ["r²SCAN+rVV10 single point with electric field gradients (11 atoms, 90 k-points): 43 s on 16 vCPUs (Intel Xeon).", "r²SCAN+rVV10 single point (11 atoms, 90 k-points): 83 s on 16 vCPUs (Intel Xeon).", "Together these used 34 vCPU-minutes."]}}